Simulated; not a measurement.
{"formula": "ZrMn6Sn6", "space_group": "P6/mmm", "property": "surface energy and work function", "of": {"face": "(1 0 -1 0)", "terminations": ["2 Sn, with 4 Mn at 0.80 Å beneath it as cut", "ZrMn2Sn2, with 2 Sn at 1.61 Å beneath it as cut"]}, "method": {"name": "r²SCAN on a slab", "program": "dft", "known_error": "In our r²SCAN tests on four faces of Fe and Ni, work functions were 0.25 to 1.0 eV too low, and Fe's mean surface energy matched measurement; other magnets' are untested."}, "notes": ["The slab was started in the crystal's magnetic order, and no other was tried at the face.", "The surface stress is rough: in our test on one face of a metal, it went from 0.8 to 1.9 N/m with the mesh and the thickness.", "The moments are sizes, for each element's outermost atoms, however deep those lie. Each is within a sphere whose radius is about 0.4 of its atom's shortest bond, so a change in that bond at the face changes the value by that alone.", "The cut breaks 15.7 Mn–Sn (2.76 to 2.88 Å), 15.7 Sn–Sn (3.21 to 3.57 Å), 7.9 Mn–Mn (2.78 Å), 7.9 Zr–Mn (3.57 Å) and 5.9 Zr–Sn (3.21 Å) bonds per nm², for the two new faces together.", "The slab's two sides differ, so its energy and stress are their means, and any pair of numbers is in the order of the terminations.", "The slab is bare and stoichiometric. A learned potential (PET-OMat) chose its cut and starting positions, from which r²SCAN relaxed it, with its middle held. A reconstruction may have been missed, and no other thickness was tried.", "The values leave out spin–orbit coupling.", "The remaining notes are on the crystal's structure and ground state.", "r²SCAN can give a metal moments that are too large, or that the real one lacks, and can choose the wrong order.", "r²SCAN's large moments on Mn made several metals' volumes over 5% too large in our tests."], "values": {"mean_surface_energy_J_per_m2": 1.0, "work_function_eV": [4.41, 4.08], "mean_tensile_surface_stress_averaged_over_directions_N_per_m": 0.9, "outer_atoms_move_out_from_slab_middle_A": [{"Sn": 0.11}, {"Zr": -0.34, "Mn": 0.11, "Sn": 0.15}], "moment_within_spheres_of_topmost_atoms_μB": [{"Mn": 3.83}, {"Mn": 4.16}], "their_moment_within_spheres_in_the_crystal_μB": [{"Mn": 3.63}, {"Mn": 3.63}]}, "structure": {"cell": {"a": 5.562, "c": 9.138}, "sites": [["Zr", "1a", 0, 0, 0], ["Mn", "6i", 0.5, 0, 0.2453], ["Sn", "2c", "1/3", "2/3", 0], ["Sn", "2d", "1/3", "2/3", 0.5], ["Sn", "2e", 0, 0, 0.3286]], "relaxed_in": "r²SCAN", "starting_structure": "a calculated one from the Materials Project", "slab": {"atoms": 78, "thickness_A": 14.5, "surface_cell": {"a": 5.56, "b": 18.28, "gamma": 90.0}}}, "ground_state": {"method": "r²SCAN", "program": "dft", "energy_above_hull_meV_per_atom": 7, "magnetic_order": "antiferromagnetic"}, "notes_on_the_results": {"notes": ["Another cut of this face gives 1.09 J/m², as the mean of its two sides."]}, "run_times": {"this_property": ["The learned potential PET-OMat, first guess at the structure, which DFT may not use (26 atoms): 9 s on 4 vCPUs (Intel Xeon).", "The learned potential PET-OMat, screening and relaxations of candidate slabs, 3 runs (at most 96 atoms): from 65 s (1 face) to 2.2 min (5 faces) on 16 vCPUs (AMD EPYC), summing to 4.4 min.", "r²SCAN relaxation in a fixed cell (26 atoms, 49 k-points, spin-polarised, cell with vacuum, 4 steps): 74 s on 4 vCPUs (AMD EPYC 9R45).", "r²SCAN relaxation in a fixed cell, 3 runs (spin-polarised, cell with vacuum): from 8 s (52 atoms, 28 k-points, 5 steps) to 13 s (78 atoms, 14 k-points, 6 steps) on one H100 GPU, summing to 34 s.", "r²SCAN relaxation in a fixed cell (78 atoms, 14 k-points, spin-polarised, cell with vacuum, 5 steps): 5.3 min on 16 vCPUs (AMD EPYC).", "r²SCAN single point (26 atoms, 100 k-points, spin-polarised, cell with vacuum): 3.4 min on 4 vCPUs (Intel Xeon Platinum 8488C).", "r²SCAN single point, 4 runs (spin-polarised): from 5 s (26 atoms, 400 k-points) to 12 s (78 atoms, 30 k-points, cell with vacuum) on one H100 GPU, summing to 37 s.", "r²SCAN single point, 4 runs (spin-polarised): from 2.6 min (26 atoms, 480 k-points) to 5.3 min (52 atoms, 60 k-points, cell with vacuum) on 16 vCPUs, summing to 17 min.", "Together these used 7.4 vCPU-hours and 71 s of an H100.", "These runs were for 5 cuts of its faces together."]}}